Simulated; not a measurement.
{"formula": "Ti5AuZn4", "space_group": "Pmmm", "property": "a calculation that gave no result", "of": {"calculation": "magnetocrystalline anisotropy", "settings": {"functional": "r2SCAN", "self-consistent": false}}, "method": {"name": "magnetocrystalline anisotropy, for the crystal as relaxed in r²SCAN", "program": "dft"}, "notes": ["The remaining notes are on the crystal's structure and ground state.", "r²SCAN can give a metal moments that are too large, or that the real one lacks, and can choose the wrong order."], "caution": "The crystal's structure or ground state is in some doubt; see the notes after the results.", "structure": {"cell": {"a": 2.859, "b": 3.892, "c": 14.092}, "sites": [["Ti", "1a", 0, 0, 0], ["Ti", "2q", 0, 0, 0.1997], ["Ti", "2q", 0, 0, 0.3949], ["Au", "1h", 0.5, 0.5, 0.5], ["Zn", "2t", 0.5, 0.5, 0.0984], ["Zn", "2t", 0.5, 0.5, 0.2965]], "relaxed_in": "r²SCAN", "starting_structure": "a calculated one from the Alexandria database"}, "ground_state": {"method": "r²SCAN", "program": "dft", "energy_above_hull_meV_per_atom": 36, "magnetic_order": "antiferromagnetic", "kind_of_order_is_decided_in_this_method": false}, "notes_on_the_results": {"notes": ["The anisotropy is not settled, since the spins' response to spin–orbit coupling could not be solved.", "The remaining notes are on the crystal's structure and ground state.", "The crystal's relaxation began in space group P4/mmm with 10 atoms in the primitive cell, and didn't keep that symmetry.", "The magnetic order is undecided, since a start with parallel spins from this structure ends lower.", "Against the structure on which the magnetic orders were first compared, the lowest one's relaxation strains the crystal by up to 16.5% and shifts atoms by up to 0.05 Å.", "Relaxed from the crystal's structure, a start with parallel spins ends as low or lower, so the magnetic order is in doubt."]}, "run_times": {"this_calculation": ["r²SCAN single point with force-theorem magnetic anisotropy, stopped by an error (20 atoms, 120 k-points, spin-polarised): 96 s on 16 vCPUs (Intel Xeon)."]}}